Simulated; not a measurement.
{"formula": "ZnCo2O4", "space_group": "Fd-3m", "property": "the gap and the moments in a hybrid functional", "method": {"name": "a hybrid functional, starting from the crystal as relaxed in r²SCAN+U (U = 2.3 eV on Co)", "program": "dft", "settings": {"hybrid": "r2SCAN0"}, "run_in": "r²SCAN0", "as_run": ["The DFT code calculated the crystal as relaxed in r²SCAN+U, with no atom moved, in r²SCAN0, which has 25% exact exchange at every range, with the rest of exchange and correlation from r²SCAN."], "in_general": "Bands and any moments are made self-consistent in the hybrid from the ground state's magnetic order, with atoms held and without spin–orbit coupling. The less a crystal screens, the more exact exchange it needs. In our tests against 125 nonmagnetic solids' measured gaps, HSE06 was mostly nearer where PBE0 gave under 5 eV, which averaged 0.5 too wide. PBE0 was nearer above. Beyond 6.5 eV both fell short. The DFT code gives the levels and the moments, and our own scripts find the band edges among them.", "caveats": ["If this gap lies between the filled and the empty d levels of Co, a hybrid may overstate it, since in pyrite HSE06 sets such levels over 1 eV farther apart than GW does (Zhang and Jiang, 2021, Front. Chem. 9, 747972)."]}, "structure": {"origin_choice": 2, "cell": {"a": 8.068}, "sites": [["Zn", "8a", 0.125, 0.125, 0.125], ["Co", "16d", 0.5, 0.5, 0.5], ["O", "32e", 0.2638, 0.2638, 0.2638]], "relaxed_in": "r²SCAN+U (U = 2.3 eV on Co)", "starting_structure": "a calculated one from the Materials Project"}, "values": {"band_gap_by_r²SCAN0_in_eV": 5.34}, "notes_on_the_results": {"notes": ["The DFT code calculated the crystal as relaxed in r²SCAN+U, with no atom moved, in r²SCAN0, which has 25% exact exchange at every range, with the rest of exchange and correlation from r²SCAN.", "Band gap (r²SCAN0): 5.34 eV, indirect, from a point near k = (0.68, 0.68, 0) to X. The least direct gap is 5.46 eV, at a point near k = (0.89, 0, 0). If this gap lies between the filled and the empty d levels of Co, a hybrid may overstate it, since in pyrite HSE06 sets such levels over 1 eV farther apart than GW does (Zhang and Jiang, 2021, Front. Chem. 9, 747972). r²SCAN+U's own gap is 2.62 eV, and its least direct gap is 2.69 eV. Here k is in the reciprocal axes of the conventional cell."]}, "run_times": {"this_calculation": ["r²SCAN0 single point with band energies (14 atoms, 4×4×4 k-mesh, bands at 2 k-points): 12 s on 16 vCPUs (AMD EPYC)."]}}